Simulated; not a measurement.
{"formula": "CaGdAlO4", "space_group": "I4mm", "property": "refractive index and optical absorption", "method": {"name": "r²SCAN by independent particles, moved to HSE06's gap, without excitons, local fields, phonons or spin–orbit coupling", "program": "dft", "known_error": "We have no test on magnets, and in our tests on 54 other crystals with direct gaps over 1.2 eV, it missed the refractive index measured below the gap by 3% on average."}, "notes": ["In a magnet one shift for all transitions is crude, and those within an ion's own shell, which colour many such crystals, are missing. r²SCAN misplaces the f levels of Gd, so the transitions from or to them are unreliable.", "The remaining notes are on the crystal's structure and ground state.", "The gap in r²SCAN is typically 20 to 30% too narrow, by our tests.", "r²SCAN can choose the wrong magnetic order, or give one to a crystal that really has none."], "values": {"refractive_index_at_long_wavelengths": 1.93, "electronic_permittivity": 3.71, "refractive_index_at_589_nm": 1.95, "refractive_index_at_589_nm_by_polarisation": {"across c": 1.94, "along c": 1.98}, "birefringence_at_long_wavelengths": 0.034, "birefringence_at_589_nm": 0.035, "abbe_number": 48, "onset_of_direct_absorption_at_1_per_μm_eV": 5.57, "onset_above_band_gap_eV": 0.59, "onset_of_direct_absorption_at_10_per_μm_eV": 5.97, "direct_absorption_at_589_nm_per_μm": 0, "efficiency_of_an_ideal_solar_cell_0.5_μm_thick_by_direct_absorption_percent": 0.0}, "measured": ["Measured on CaGdAlO4 (I4/mmm): refractive index 1.916 (at 1060 nm)."], "structure": {"cell": {"a": 3.654, "c": 11.917}, "sites": [["Ca", "2a", 0, 0, 0], ["Gd", "2a", 0, 0, 0.2848], ["Al", "2a", 0, 0, 0.6364], ["O", "2a", 0, 0, 0.4748], ["O", "2a", 0, 0, 0.8104], ["O", "4b", 0, 0.5, 0.1471]], "relaxed_in": "r²SCAN", "starting_structure": "a calculated one from the Materials Project"}, "ground_state": {"method": "r²SCAN", "program": "dft", "energy_above_hull_meV_per_atom": 5, "magnetic_order": "antiferromagnetic"}, "notes_on_the_results": {"notes": ["Every transition is moved up by 1.15 eV, which makes the least direct gap 4.98 eV, as in HSE06. That is also its band gap.", "The transition across r²SCAN's least direct gap is weak: its Kane energy 2|p|²/m is 0.04 eV, as a mean over polarisations (0.00 across c and 0.12 along c). The first transition at that point whose mean Kane energy is 1 eV or more lies 1.66 eV higher.", "Direct absorption that is under 1 per μm, but can still matter in a thick piece, begins at the least direct gap of 4.98 eV.", "The polarisations' onsets lie close together: their spread, from where one reaches 1 per μm to where all do, is 0.01 eV.", "Up to 12 eV, the mean ε₂, smoothed by 0.1 eV, has peaks of 1.2 at 6.1 eV, 4.4 at 7.8 eV and 5.9 at 9.8 eV.", "The onsets share the error of HSE06's gap. In our tests on crystals other than halides to which it gave 4 to 6 eV, HSE06 missed 14 measured band gaps by 0.4 eV on average, nearly always too narrow, and 28 edges of absorption by as much, either way."]}, "run_times": {"this_property": ["HSE06 single point with band energies (14 atoms, 36 k-points, bands at 4 k-points, spin-polarised): 28 s on 16 vCPUs (AMD EPYC).", "r²SCAN single point with independent-particle optics (14 atoms, 256 k-points, 127 bands, k·p interpolation between the k-points, spin-polarised): 61 s on 16 vCPUs (AMD EPYC).", "r²SCAN single point with independent-particle optics (14 atoms, 256 k-points, 1 k-point for the optics, 57 empty bands, spin-polarised): 17 s on 16 vCPUs (AMD EPYC).", "Together these used 28 vCPU-minutes."]}}